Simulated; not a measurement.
{"formula": "BaAg2", "space_group": "P6/mmm", "property": "Bader charges", "method": {"name": "r²SCAN, with Bader's analysis of the density", "program": "our DFT code", "known_error": "In our tests on over 100 crystals, our DFT code's and VASP's mean charges of an element differed by 0.01 e in the median, and by about 0.3 e at most, in perchlorates, where our DFT code's match a calculation with all the electrons."}, "notes": ["A Bader charge is not an oxidation state: in a salt it's usually smaller, and in an alloy it also counts how the atoms share the space.", "Our own script averages the atoms' charges, and gives any maximum of the density on a bond between two like atoms of a non-metal or metalloid to those atoms.", "Electrons between the atoms, as in an electride, count as an atom's unless the density has a maximum there."], "caution": "The crystal's structure or ground state is in some doubt; see the notes after the results.", "structure": {"cell": {"a": 4.859, "c": 4.364}, "sites": [["Ba", "1a", 0, 0, 0], ["Ag", "2d", "1/3", "2/3", 0.5]], "relaxed_in": "r²SCAN", "starting_structure": "a measured one from the Crystallography Open Database"}, "values": {"mean_charges_e": {"Ba": 1.27, "Ag": -0.64}, "mean_basin_volumes_Å3": {"Ba": 29.0, "Ag": 30.1}}, "ground_state": {"method": "r²SCAN", "program": "our DFT code", "energy_above_hull_meV_per_atom": 0, "magnetic_order": "none"}, "notes_on_the_results": {"notes": ["The remaining notes are on the crystal's structure and ground state.", "The crystal's relaxation moved far from the starting structure.", "Its volume ends 6% larger than in the measured structure from which it began, which is beyond the usual error.", "The crystal's relaxation began in space group Imma with 6 atoms in the primitive cell, and ended within 0.03 Å of the higher symmetry of space group P6/mmm."]}, "run_times": {"this_property": ["Our DFT code, r²SCAN single point with Bader charges (3 atoms, 2,940 k-points): 16 s on 4 vCPUs (AMD EPYC)."]}}